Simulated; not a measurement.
{"series": "Ions by the loss of Me from NiMe2L (L neutral), in the gas", "what_changes": "the ligand L", "about": "These values are gathered from the members' own records, and the series may have further members that aren't given here. A pair of members is compared in the methods that have both. The methods disagree on it if two put it in opposite orders, each by more than any stated margin, and it's otherwise too close to tell if one is within that margin. Signs are counted likewise. A percentage is null where the mean size is within the margin. Agreement between methods doesn't show that they're right.", "quantities": [{"quantity": "the threshold at 0 K of dissociative attachment, with the electron on what is lost, in eV", "methods_and_checks": ["A threshold is the least energy that an electron has to bring for the parts at rest, with no barrier or resonance calculated, and a negative one means that the step gives out energy. Single points in PySCF, in a triple-zeta basis with diffuse functions (quadruple zeta for CCSD(T)), on ωB97X-D3(BJ) structures, with a shared spin–orbit shift and, unless the value is vertical, zero-point energy. A member may never have been made. Each ion has the lowest form that any start reached. Other isomers weren't searched for, and may lie lower. Thresholds of attachment aren't checked against measurements."], "members": [{"member": "e⁻ + NiMe2(cod) → NiMe(cod) + CH3⁻ (L = cod, 1,5-cyclooctadiene)", "note": "In the reference determinant of B2GP-PLYP-D3(BJ), NiMe(cod) is a mixture of spins (⟨S²⟩ is 1.10, against 0.75 for a pure doublet), which makes B2GP-PLYP-D3(BJ) less sure.", "ωB97M-V": 1.68, "PBE0-D3(BJ)": 1.72, "r²SCAN-D4": 2.14, "B2GP-PLYP-D3(BJ)": 2.46}, {"member": "e⁻ + NiMe2(tmeda) → NiMe(tmeda) + CH3⁻ (L = tmeda, tetramethylethylenediamine)", "ωB97M-V": 1.86, "PBE0-D3(BJ)": 1.9, "r²SCAN-D4": 2.23, "B2GP-PLYP-D3(BJ)": 1.79}], "agreement": {"margin": 0.05, "all methods": {"on_each_member's_sign": {"agree": 2, "disagree": 0}, "on_each_pair's_order": {"agree": 0, "disagree": 1}}, "PBE0-D3(BJ) against ωB97M-V": {"on_each_member's_sign": {"agree": 2, "disagree": 0}, "on_each_pair's_order": {"agree": 1, "disagree": 0}, "mean_difference": 0.04, "mean_absolute_difference_as_percent_of_the_mean_size": 2.3, "mean_absolute_difference_in_changes_between_members_as_percent_of_their_mean_size": 0.0}, "r²SCAN-D4 against ωB97M-V": {"on_each_member's_sign": {"agree": 2, "disagree": 0}, "on_each_pair's_order": {"agree": 1, "disagree": 0}, "mean_difference": 0.415, "mean_absolute_difference_as_percent_of_the_mean_size": 23.4, "mean_absolute_difference_in_changes_between_members_as_percent_of_their_mean_size": 50.0}, "B2GP-PLYP-D3(BJ) against ωB97M-V": {"on_each_member's_sign": {"agree": 2, "disagree": 0}, "on_each_pair's_order": {"agree": 0, "disagree": 1}, "mean_difference": 0.355, "mean_absolute_difference_as_percent_of_the_mean_size": 24.0, "mean_absolute_difference_in_changes_between_members_as_percent_of_their_mean_size": 472.2}}}, {"quantity": "the threshold at 0 K of dissociative ionisation, in eV", "methods_and_checks": ["A threshold is the least energy that an electron has to bring for the parts at rest, with no barrier or resonance calculated, and a negative one means that the step gives out energy. Single points in PySCF, in a triple-zeta basis with diffuse functions (quadruple zeta for CCSD(T)), on ωB97X-D3(BJ) structures, with a shared spin–orbit shift and, unless the value is vertical, zero-point energy. A member may never have been made. Each ion has the lowest form that any start reached. Other isomers weren't searched for, and may lie lower. The check that follows covers only the members that are marked as within it. On 16 measured thresholds of dissociative ionisation (of halomethanes, three hydrides and three carbonyls), ωB97M-V is off by a mean of 0.25 eV (2.1%), which passes the limit of 3% that was set beforehand, as do its trends."], "members": [{"member": "e⁻ + NiMe2(cod) → NiMe(cod)⁺ + CH3 + 2 e⁻ (L = cod, 1,5-cyclooctadiene)", "note": "The triplet of NiMe(cod)⁺ lies too close to its singlet to be sure of its spin. ", "ωB97M-V": 8.17, "PBE0-D3(BJ)": 8.03, "r²SCAN-D4": 8.16, "B2GP-PLYP-D3(BJ)": 8.31}, {"member": "e⁻ + NiMe2(tmeda) → NiMe(tmeda)⁺ + CH3 + 2 e⁻ (L = tmeda, tetramethylethylenediamine)", "ωB97M-V": 7.26, "PBE0-D3(BJ)": 7.05, "r²SCAN-D4": 7.3, "B2GP-PLYP-D3(BJ)": 7.61}], "agreement": {"margin": 0.05, "all methods": {"on_each_member's_sign": {"agree": 2, "disagree": 0}, "on_each_pair's_order": {"agree": 1, "disagree": 0}}, "PBE0-D3(BJ) against ωB97M-V": {"on_each_member's_sign": {"agree": 2, "disagree": 0}, "on_each_pair's_order": {"agree": 1, "disagree": 0}, "mean_difference": -0.175, "mean_absolute_difference_as_percent_of_the_mean_size": 2.3, "mean_absolute_difference_in_changes_between_members_as_percent_of_their_mean_size": 7.7}, "r²SCAN-D4 against ωB97M-V": {"on_each_member's_sign": {"agree": 2, "disagree": 0}, "on_each_pair's_order": {"agree": 1, "disagree": 0}, "mean_difference": 0.015, "mean_absolute_difference_as_percent_of_the_mean_size": 0.3, "mean_absolute_difference_in_changes_between_members_as_percent_of_their_mean_size": 5.5}, "B2GP-PLYP-D3(BJ) against ωB97M-V": {"on_each_member's_sign": {"agree": 2, "disagree": 0}, "on_each_pair's_order": {"agree": 1, "disagree": 0}, "mean_difference": 0.245, "mean_absolute_difference_as_percent_of_the_mean_size": 3.2, "mean_absolute_difference_in_changes_between_members_as_percent_of_their_mean_size": 23.1}}}]}